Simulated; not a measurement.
{"formula": "Cs2NaFeF6", "space_group": "R-3m", "property": "orbital make-up of the electronic states", "method": {"name": "r²SCAN+U (U = 2.5 eV on Fe), with Löwdin's projections of the states", "program": "our DFT code", "known_error": "In our tests on eleven compounds of Cr to Ni, VASP's U, which acts on other orbitals than our DFT code's, gave the d states 1 to 9 points more of the valence edge, in one made the lowest empty state another band's, and moved the d states' centre up by up to 0.4 eV and the anion's p down by up to 0.6 in the five where those were compared, while another choice of orbitals often changes a share by 10 to 60% of itself."}, "notes": ["Our DFT code projects the states on free atoms' orbitals, made orthogonal by Löwdin's method, and our own script averages over energy, so counts and shares are approximate.", "A shell's centre is the mean energy of the middle 80% of its filled states, over all its element's atoms, and its marks are the means around their 10% and 90% points. Its count includes its share of the bonds, so a formally empty shell has one too.", "What a shell has below the lowest energy that is counted, as in the 2s bands of N, O and F, is left out, so its count can be short.", "Energies are from the valence-band top, and states are counted down to −12 eV, or −17 for Cs 5p. A shell may have gaps between its marks, so its centre is a mean and needn't be a level. Weight in a distant band can pull a mark far out, and the centre too.", "The U lowers the filled states of the shell that it acts on and raises the empty ones, so these figures depend on its size.", "The shares of the highest filled and the lowest empty state are means over any states that are degenerate with them. Those within 0.3 eV can differ, since a flatter band nearby can outweigh that state.", "The rest of the states lies in shells that aren't named, such as most elements' outer s, or in no orbital, as between the atoms. Most metals' empty p shells aren't projected on, so their neighbours' counts and shares take in part of that weight.", "The empty d shell of Cs isn't projected on, so the other atoms' shares take in part of that weight.", "These states are calculated without spin–orbit coupling, which would split Cs 5p.", "The remaining notes are on the crystal's structure and ground state.", "In our tests on five chlorides and bromides, the gap in r²SCAN with a U was up to 1.5 eV too narrow. We have tested no fluoride, whose gap may be several eV too narrow.", "r²SCAN+U can choose the wrong magnetic order, or give one to a crystal that really has none."], "caution": "The crystal's structure or ground state is in some doubt; see the notes after the results.", "values": {"filled_shells": {"Cs 5p": {"electrons_per_atom": 6.0, "centre_eV": -5.06, "lower_mark_eV": -5.5, "upper_mark_eV": -3.7}, "Fe 3d": {"electrons_per_atom": 5.5, "centre_eV": -4.98, "lower_mark_eV": -6.0, "upper_mark_eV": -1.1}, "F 2p": {"electrons_per_atom": 5.8, "centre_eV": -1.84, "lower_mark_eV": -3.6, "upper_mark_eV": -0.9}}, "shares_within_0.3_eV_of_the_valence_band_top_percent": {"F 2p": 73, "Fe 3d": 25, "the rest": 2}, "shares_within_0.3_eV_of_the_conduction_band_bottom_percent": {"Fe 3d": 92, "F 2p": 8, "the rest": 1}, "shares_of_the_highest_filled_state_percent": {"F 2p": 73, "Fe 3d": 25, "the rest": 2}, "shares_of_the_lowest_empty_state_percent": {"Fe 3d": 92, "F 2p": 7, "the rest": 1}}, "structure": {"cell": {"a": 6.259, "c": 30.426}, "sites": [["Cs", "6c", 0, 0, 0.1277], ["Cs", "6c", 0, 0, 0.2823], ["Na", "6c", 0, 0, 0.4034], ["Fe", "3a", 0, 0, 0], ["Fe", "3b", 0, 0, 0.5], ["F", "18h", 0.1433, 0.8567, 0.4614], ["F", "18h", 0.1483, 0.8517, 0.0365]], "relaxed_in": "r²SCAN+U (U = 2.5 eV on Fe)", "starting_structure": "a measured one from the Crystallography Open Database"}, "ground_state": {"method": "r²SCAN+U", "program": "our DFT code", "energy_above_hull_meV_per_atom": 0, "magnetic_order": "ferrimagnetic", "kind_of_order_is_decided_in_this_method": false}, "notes_on_the_results": {"notes": ["The highest energy at which Cs 5p holds most of the states is −4.59 eV, and the next band begins 0.35 eV above that.", "The remaining notes are on the crystal's structure and ground state.", "The magnetic order is undecided, since the lowest states are too close to rank with confidence. Its opposed Fe moments are equal, as in an antiferromagnet, and it counts as ferrimagnetic only because no symmetry relates their sites."]}, "run_times": {"this_property": ["Our DFT code, r²SCAN+U single point with density of states (20 atoms, 5×5×5 k-mesh, 11×11×11 k-mesh for the density of states, spin-polarised): 67 s on 16 vCPUs (AMD EPYC)."]}}